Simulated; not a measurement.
{"formula": "RbAuNpTe3", "space_group": "Cmcm", "property": "Mössbauer parameters", "of": {"nucleus": "237Np"}, "method": {"name": "r²SCAN+rVV10", "program": "dft", "known_error": "In our tests its isomer shifts missed 6 measured ones by 6 mm/s on average, of a range of 92."}, "notes": ["The parameters are for atoms at rest. They are calculated with harder PAW data than usual. Velocities are for the γ ray of 59.54 keV. The coupling is eQVzz, for the ground level's tabulated quadrupole moment Q of +3886 mb (Stone, IAEA, INDC(NDS)-0833, 2021).", "The isomer shift is against NpAl₂, from the density at the nucleus by a straight line that is fitted to the measured shifts of 6 sites. So few sites, of which only one is in a metal, make the known error itself unsure. The one of Np(VI) was missed by 16 mm/s when it was left out of the fit. We haven't compared this nucleus's calculated couplings with measured ones.", "Spin–orbit coupling is left out, which can move the gradients at and beside Au, Np and Te. In our tests it moved some heavy elements' by next to nothing, and Bi's in Bi₂Se₃ by over half.", "The gradients are those of the magnetic state, whose order, uneven filling of the orbitals or slight distortion can give a site a gradient or an asymmetry that the structure's symmetry forbids.", "The remaining notes are on the crystal's structure and ground state.", "A partly filled 5f shell has several states in r²SCAN, and a calculation can end in one that is up to 0.1 eV per atom above the lowest, with another gap and another ranking of the magnetic orders.", "The ground state's moments on neptunium are the spins alone, without the orbital moments that spin–orbit coupling brings. The real moments on neptunium, and their order, may be quite different, or they may vanish.", "With moments on an open 5f shell, the gap in r²SCAN+rVV10 was typically one to two thirds of HSE06's in our tests, both without spin–orbit coupling, which may narrow them.", "r²SCAN+rVV10 can choose the wrong magnetic order, or give one to a crystal that really has none."], "caution": "The crystal's structure or ground state is in some doubt; see the notes after the results.", "values": {"sites": {"Np": {"isomer_shift_mm_per_s": 9, "quadrupole_coupling_mm_per_s": null}}}, "structure": {"cell": {"a": 4.402, "b": 15.901, "c": 11.378}, "sites": [["Rb", "4c", 0, 0.2467, 0.25], ["Au", "4c", 0, 0.5382, 0.25], ["Np", "4a", 0, 0, 0], ["Te", "4c", 0, 0.9305, 0.25], ["Te", "8f", 0, 0.3686, 0.5478]], "relaxed_in": "r²SCAN+rVV10", "starting_structure": "a calculated one from the Open Quantum Materials Database"}, "ground_state": {"method": "r²SCAN+rVV10", "program": "dft", "energy_above_hull_meV_per_atom": 0, "magnetic_order": "antiferromagnetic", "kind_of_order_is_decided_in_this_method": false}, "notes_on_the_results": {"notes": ["At Np the calculation gives a quadrupole coupling eQVzz of +14.03 mm/s, from Vzz = +7.17 at 34° to its shortest bond (to Te) and η = 0.74, with Vzz in 10²¹ V/m².", "No quadrupole coupling is given as a value, since the f shell may be partly filled, and this calculation can't be relied on for which of its orbitals are filled.", "No hyperfine field is given, since at Np it usually comes mostly from the 5f electrons' orbital moment, which needs spin–orbit coupling.", "The remaining notes are on the crystal's structure and ground state.", "The magnetic order is undecided, since the states that were compared may fill their orbitals differently.", "An earlier run with moments ended about 34 meV per atom below the ground state that is given, in a state of the electrons that the final runs didn't find again. So the crystal's energy is probably too high by about that, and the differences between its magnetic orders are in doubt.", "The ground state's band edges weren't searched for again with spin–orbit coupling, so its gap with that may be too wide."]}, "run_times": {"this_property": ["r²SCAN+rVV10 single point with electric field gradients, with its SCF unconverged (24 atoms, 60 k-points, spin-polarised, 800 eV cutoff): 24 min on 16 vCPUs (Intel Xeon).", "r²SCAN+rVV10 single point with electric field gradients (24 atoms, 60 k-points, spin-polarised, 800 eV cutoff): 22 min on 32 vCPUs (Intel Xeon).", "Together these used 18 vCPU-hours."]}}